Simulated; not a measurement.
{"material": "amorphous La₀.₆Nb₀.₄O₁.₉ on GaN", "family": "amorphous insulators on GaN and silicon carbide", "design": {"channel": "GaN", "host": "La", "guest": "Nb", "share": 0.4, "nitrogen": 0}, "what": "band alignment of amorphous La₀.₆Nb₀.₄O₁.₉ on GaN(0001)", "method": "The line-up is the mean of 10 stacks in r²SCAN, and the insulator's edges are the median of 6 vibrating cells in dielectric-dependent PBE0. All were quenched with the learned potential PET-MAD. The channel's edges are HSE06's, with spin–orbit coupling. The code is our DFT code, but for the channel's lattice and spin–orbit shift and the permittivity, which are VASP's. The interfaces are abrupt, with no interlayer. A stack has a gap if r²SCAN gives it over 0.3 eV at its one k-point. The others are averaged in, and the barriers are unsound if they are the majority. The optical permittivity is from r²SCAN in VASP.", "check_against_measurements": {"summary": "Barriers for holes were compared with 18 photoemission values from three groups, mostly of simple oxides on GaN. A change of insulator within one group's values was 0.63 eV off, against 1.03 eV for predicting no change, but among the metal oxides alone it was hardly better than predicting no change. Barriers for electrons failed the same check (1.6 eV off, no better than no change), and oxynitrides, the interface's own dipole and the other properties are unchecked.", "properties": {"barrier for holes": {"bar": "missed, with an error in a change of 0.63 eV, where 0.5 was allowed and predicting no change gives 1.03", "least_change_taken_as_resolved": "0.65 eV"}}, "failed": {"barrier for electrons": "an error in a change of 1.63 eV, against a bar of 0.50 and 1.60 for predicting no change"}}, "known_limit": "Against 12 measured cases on GaN and SiC, ten of this method's conduction edges were within about 0.8 eV, as often high as low. MgO's was about 3 eV too low, and that of an oxide of Al and Ti 1.5 eV too high. So a change in the barrier for electrons between insulators was no better than predicting none.", "caveats": ["By our own rule, a cell is partly crystallised if its cations' strongest Bragg peak is over half a perfect crystal's. Glassy ones have 0.15 to 0.4 of it, and some lie between.", "The hybrid's gaps of these glasses can miss those of real films by about 2 eV either way. Silica's is 9.9 eV against a measured 8.9 (Afanas'ev and Stesmans, 2000), and MgO's barriers on GaN are 2.3 eV for holes and 0.1 for electrons, against a measured 1.2 and 2.8 (Supardan and colleagues, 2019)."], "against_photoemission": "This very pair wasn't compared. In the check's La₂O₃ on GaN, the barrier for holes is 0.97 eV below one group's measured value. This design may miss by another amount.", "percent_of_stacks_with_a_gap": 100.0, "channel_gap_ev": 3.154, "values": {"electron_barrier_ev": 1.429, "hole_barrier_ev": 0.803, "insulator_gap_ev": 5.386, "density_g_cm3": 5.578, "optical_permittivity": 4.333}, "standard_errors_of_sampling": {"electron_barrier_ev": 0.11, "hole_barrier_ev": 0.083, "insulator_gap_ev": 0.109, "density_g_cm3": 0.053, "optical_permittivity": 0.049}, "partly_crystallised_but_counted_with_the_rest": {"stacks": "0 of 10", "cells_of_the_glass": "0 of 6"}, "definitions": "The barrier for holes is the channel's valence edge less the insulator's, and that for electrons is the insulator's conduction edge less the channel's. By our own rule, the glass's valence edge passes over one filled level for every 20 anions, which in oxides usually puts it 0.2 to 0.7 eV under the highest, and with nitrogen can put it further. Its conduction edge passes over up to as many empty levels that are spread over fewer than ten atoms.", "run_times": ["r²SCAN and HSE06 on the channel's crystal in our DFT code (4 atoms): 11 s on 16 vCPUs (Intel Xeon).", "melt, quench and vibrations of the glass with PET-MAD, 6 runs (93 atoms): 1,767 to 1,867 s each on 4 vCPUs (AMD EPYC).", "r²SCAN relaxation of the glass in our DFT code, 6 runs (93 atoms): 108 to 1,068 s each on 16 vCPUs (AMD EPYC, Intel Xeon).", "levels of the glass in our DFT code, once with HSE06 and twice with dielectric-dependent PBE0, 6 runs (93 atoms): 224 to 519 s each on 16 vCPUs (AMD EPYC, Intel Xeon).", "melt and quench of the insulator on the channel with PET-MAD, 10 runs (276 atoms): 713 to 1,403 s each on 16 vCPUs (AMD EPYC, Intel Xeon).", "r²SCAN relaxation of the stack in our DFT code, 10 runs (366 atoms): 435 to 1,606 s each on 16 vCPUs (AMD EPYC, Intel Xeon)."]}